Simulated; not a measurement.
{"formula": "Mn3Fe4", "space_group": "I4/mmm", "property": "orbital make-up of the electronic states", "method": {"name": "r²SCAN, with Löwdin's projections of the states", "program": "our DFT code", "known_error": "In our tests on 61 crystals, our DFT code and VASP agreed within 0.05 eV on a centre and 1 point on a share nine times in ten, but another choice of orbitals often changes a share by 10 to 60% of itself, and typically moves a centre by 0.1 eV, or by 0.3 for an early metal's d and 0.7 for a metal's p."}, "notes": ["Our DFT code projects the states on free atoms' orbitals, made orthogonal by Löwdin's method, and our own script averages over energy, so counts and shares are approximate.", "A shell's centre is the mean energy of the middle 80% of its filled states, over all its element's atoms, and its marks are the means around their 10% and 90% points. Its count includes its share of the bonds, so a formally empty shell has one too.", "Energies are from the Fermi level, and states are counted down to −12 eV. A shell may have gaps between its marks, so its centre is a mean and needn't be a level. Weight in a distant band can pull a mark far out, and the centre too.", "Densities of states are of both spins, and are converged to about 5%, except beside narrow peaks and in dips. Those at the Fermi level are averaged over about 0.1 eV, so beside a steep edge they take in its tail.", "The rest of the states lies in shells that aren't named, such as most elements' outer s, or in no orbital, as between the atoms. Most metals' empty p shells aren't projected on, so their neighbours' counts and shares take in part of that weight.", "The remaining notes are on the crystal's structure and ground state.", "r²SCAN puts the magnetic metals Cr, Fe and Co too low in energy beside many of their compounds, so one that has been made can seem unstable, most of all where that element is among its competing phases.", "r²SCAN can give a metal moments that are too large, or that the real one lacks, and can choose the wrong order.", "r²SCAN's large moments on Mn made several metals' volumes over 5% too large in our tests."], "caution": "The crystal's structure or ground state is in some doubt; see the notes after the results.", "values": {"filled_shells": {"Mn 3d": {"electrons_per_atom": 5.7, "centre_eV": -2.68, "lower_mark_eV": -4.3, "upper_mark_eV": -0.9}, "Fe 3d": {"electrons_per_atom": 6.8, "centre_eV": -2.46, "lower_mark_eV": -4.5, "upper_mark_eV": -0.7}}, "states_at_the_fermi_level_per_eV_per_atom": 0.75, "mean_states_per_eV_per_atom_in_ranges_from_the_fermi_level": {"−1.5 to 0 eV": 1.17, "−0.3 to 0 eV": 0.72, "0 to 0.3 eV": 0.7, "0 to 1.5 eV": 0.77}, "shares_at_the_fermi_level_percent": {"Fe 3d": 56, "Mn 3d": 25, "the rest": 19}, "states_at_the_fermi_level_per_eV_per_atom_of_its_element": {"Mn 3d": 0.43, "Fe 3d": 0.74}}, "structure": {"cell": {"a": 2.986, "c": 19.833}, "sites": [["Mn", "2a", 0, 0, 0], ["Mn", "4e", 0, 0, 0.2858], ["Fe", "4e", 0, 0, 0.1381], ["Fe", "4e", 0, 0, 0.4243]], "relaxed_in": "r²SCAN", "starting_structure": "a calculated one from the Alexandria database"}, "ground_state": {"method": "r²SCAN", "program": "our DFT code", "energy_above_hull_meV_per_atom": 62, "magnetic_order": "ferrimagnetic", "kind_of_order_is_decided_in_this_method": false}, "notes_on_the_results": {"notes": ["Within 1.5 eV of the Fermi level the density of states, per eV and atom and averaged over about 0.1 eV, is highest (1.67) at the lower end of that range. Within 1.5 eV of the Fermi level it is lowest (0.56) at +0.60 eV.", "The remaining notes are on the crystal's structure and ground state.", "The magnetic order is undecided, since most of the net moment is that of Mn spins, alone or in chains or layers, on which the other spins' couplings largely cancel, and no order was obtained that differs only in that these alternate.", "In its magnetic order, a distortion shifts atoms by up to 0.02 Å, which is averaged out in the structure that is given."]}, "run_times": {"this_property": ["Our DFT code, r²SCAN single point with density of states (7 atoms, 12×12×12 k-mesh, 22×22×22 k-mesh for the density of states, spin-polarised): 1.9 min on 16 vCPUs (AMD EPYC)."]}}